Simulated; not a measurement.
{"series": "The resistance of grain boundaries in Ti (hcp): symmetric tilt about [0001]", "what_changes": "the tilt angle, which is 0° on (11-20). A member keeps its usual name, which may be another description of the same boundary.", "about": "These values are gathered from the members' own records, and the series may have further members that aren't given here. A pair of members is compared in the methods that have both. The methods disagree on it if two put it in opposite orders, each by more than any stated margin, and it's otherwise too close to tell if one is within that margin. Signs are counted likewise. A percentage is null where the mean size is within the margin. Agreement between methods doesn't show that they're right.", "quantities": [{"quantity": "the specific resistance at 300 K, in fΩ m²", "methods_and_checks": ["Landauer transmission from plane-wave DFT, in r²SCAN, PBEsol and LDA, across one flat, ordered boundary that r²SCAN relaxed from potentials' proposals. The resistance leaves out the perfect crystals' ballistic one. This method missed its lab check. As a share of what measured polycrystals show for each boundary crossed, which is itself uncertain by up to twofold, the median resistance of clean coincidence boundaries was about 90% in Al, 20% in Cu and 20% in Ni. Against less certain measurements it was about 50% in Au and 80% in Mo. Aluminium's coherent twin resisted 9 times as much as in its one measurement, in each of two programs. Earlier studies by this method missed too, as real boundaries in bulk metals resisted more than the calculated ones."], "members": [{"member": "Σ7 (21-30)[0001] symmetric tilt boundary, at 21.8°", "note": "Few or none of the search's random starts led straight to this form, so a lower one may well exist. The bicrystal in which it was searched was distorted even in its grains' middles, so thicker grains may have another form. In PBEsol and LDA: the program warned of lost moment.", "r²SCAN": 3.39, "PBEsol": 2.39, "LDA": 2.23}, {"member": "Σ13 (31-40)[0001] symmetric tilt boundary, at 32.2°", "note": "Few or none of the search's random starts led straight to this form, so a lower one may well exist. In PBEsol and LDA: the program warned of lost moment. In PBEsol: the program warned of uncompensated moments.", "r²SCAN": 3.08, "PBEsol": 2.28, "LDA": 2.13}], "agreement": {"margin": 0.02, "all methods": {"on_each_member's_sign": {"agree": 2, "disagree": 0}, "on_each_pair's_order": {"agree": 1, "disagree": 0}}, "PBEsol against r²SCAN": {"on_each_member's_sign": {"agree": 2, "disagree": 0}, "on_each_pair's_order": {"agree": 1, "disagree": 0}, "mean_difference": -0.9, "mean_absolute_difference_as_percent_of_the_mean_size": 27.8, "mean_absolute_difference_in_changes_between_members_as_percent_of_their_mean_size": 64.5}, "LDA against r²SCAN": {"on_each_member's_sign": {"agree": 2, "disagree": 0}, "on_each_pair's_order": {"agree": 1, "disagree": 0}, "mean_difference": -1.06, "mean_absolute_difference_as_percent_of_the_mean_size": 32.6, "mean_absolute_difference_in_changes_between_members_as_percent_of_their_mean_size": 67.7}}}]}